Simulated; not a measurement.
{"formula": "Mg2NiI6", "space_group": "P-31m", "property": "orbital make-up of the electronic states", "method": {"name": "r²SCAN+U+rVV10 (U = 2.4 eV on Ni), with Löwdin's projections of the states", "program": "our DFT code", "known_error": "In our tests on eleven compounds of Cr to Ni, VASP's U, which acts on other orbitals than our DFT code's, gave the d states 1 to 9 points more of the valence edge, in one made the lowest empty state another band's, and moved the d states' centre up by up to 0.4 eV and the anion's p down by up to 0.6 in the five where those were compared, while another choice of orbitals often changes a share by 10 to 60% of itself."}, "notes": ["Our DFT code projects the states on free atoms' orbitals, made orthogonal by Löwdin's method, and our own script averages over energy, so counts and shares are approximate.", "A shell's centre is the mean energy of the middle 80% of its filled states, over all its element's atoms, and its marks are the means around their 10% and 90% points. Its count includes its share of the bonds, so a formally empty shell has one too.", "Energies are from the valence-band top, and states are counted down to −12 eV, or −17 for I 5p. A shell may have gaps between its marks, so its centre is a mean and needn't be a level. Weight in a distant band can pull a mark far out, and the centre too.", "The U lowers the filled states of the shell that it acts on and raises the empty ones, so these figures depend on its size.", "The shares of the highest filled and the lowest empty state are means over any states that are degenerate with them. Those within 0.3 eV can differ, since a flatter band nearby can outweigh that state.", "The rest of the states lies in shells that aren't named, such as most elements' outer s, or in no orbital, as between the atoms. Most metals' empty p shells aren't projected on, so their neighbours' counts and shares take in part of that weight.", "These states are calculated without spin–orbit coupling, which would split I 5p.", "The remaining notes are on the crystal's structure and ground state.", "In our tests on five chlorides and bromides, the gap in r²SCAN with a U was up to 1.5 eV too narrow.", "With spin–orbit coupling a gap in r²SCAN+U+rVV10 is usually too narrow, so it needn't be nearer the real one than the gap without.", "r²SCAN+U+rVV10 can choose the wrong magnetic order, or give one to a crystal that really has none."], "caution": "The crystal's structure or ground state is in some doubt; see the notes after the results.", "structure": {"cell": {"a": 7.081, "c": 6.83}, "sites": [["Mg", "2c", "1/3", "2/3", 0], ["Ni", "1a", 0, 0, 0], ["I", "6k", 0.321, 0, 0.2384]], "relaxed_in": "r²SCAN+U+rVV10 (U = 2.4 eV on Ni)", "starting_structure": "a calculated one from the Alexandria database"}, "values": {"filled_shells": {"Ni 3d": {"electrons_per_atom": 8.5, "centre_eV": -3.58, "lower_mark_eV": -5.0, "upper_mark_eV": -1.8}, "I 5p": {"electrons_per_atom": 5.6, "centre_eV": -1.65, "lower_mark_eV": -3.5, "upper_mark_eV": -0.4}}, "shares_within_0.3_eV_of_the_valence_band_top_percent": {"I 5p": 95, "Ni 3d": 3, "the rest": 1}, "shares_within_0.3_eV_of_the_conduction_band_bottom_percent": {"Ni 3d": 74, "I 5p": 23, "the rest": 3}, "shares_of_the_highest_filled_state_percent": {"I 5p": 96, "Ni 3d": 3, "the rest": 1}, "shares_of_the_lowest_empty_state_percent": {"Ni 3d": 75, "I 5p": 21, "the rest": 4}}, "ground_state": {"method": "r²SCAN+U+rVV10", "program": "our DFT code", "energy_above_hull_meV_per_atom": 12, "magnetic_order": "antiferromagnetic"}, "notes_on_the_results": {"notes": ["The remaining notes are on the crystal's structure and ground state.", "The ground state's band edges weren't searched for again with spin–orbit coupling, so its gap with that may be too wide."]}, "run_times": {"this_property": ["Our DFT code, r²SCAN+U+rVV10 single point with density of states (18 atoms, 48 k-points, 324-point k-mesh for the density of states, spin-polarised): 29 s on 16 vCPUs (AMD EPYC)."]}}